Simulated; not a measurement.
{"material": "amorphous Ga₀.₇Ta₀.₃O₁.₈ on InP", "family": "amorphous insulators on silicon, germanium and other cubic channels", "design": {"channel": "InP", "host": "Ga", "guest": "Ta", "share": 0.3, "nitrogen": 0}, "what": "one cell of amorphous Ga₀.₇Ta₀.₃O₁.₈", "formula": "Ga28Ta12O72", "method": "Quenched from the melt with the learned potential PET-MAD, which also gave the vibrations, and relaxed with its cell in r²SCAN (our DFT code). The gap with vibrations is from one snapshot, so its difference from the gap at rest is noisy. A gap is at Γ. It passes over one filled level for every 20 anions, and up to as many empty ones that are spread over fewer than ten atoms. The optical permittivity is from r²SCAN in VASP.", "check_against_measurements": {"summary": "This method failed its check, against internal photoemission from one group on 12 channels and photoemission from seven groups on silicon. Between channels, a change in the insulator's conduction edge over the channel's valence edge was 0.68 eV off (root mean square), where 0.5 was allowed and predicting no change gives 0.70. A change of insulator was 0.69 eV off for electrons, against 0.64, and 0.87 for holes, against 0.92. Without silica, both were about twice as far off as predicting no change. Against internal photoemission, the conduction edges of insulators other than silica lay 0.5 eV too low on silicon, on average, and 0.5 eV too high on germanium. Barriers for holes were 0.7 eV too high on average, and Al₂O₃'s and HfO₂'s on silicon 0.9 to 2.3 eV too high. Nine of the alloy channels weren't compared, SiGe among them. The channel's gap, which the barrier for electrons subtracts, is unchecked, as are the density, the permittivity and the bonds.", "properties": {}}, "caveats": ["By our own rule, a cell is partly crystallised if its cations' strongest Bragg peak is over half a perfect crystal's. Glassy ones have 0.15 to 0.4 of it, and some lie between.", "The hybrid's gaps of these glasses can miss those of real films by about 2 eV either way. Silica's is 9.9 eV against a measured 8.9 (Afanas'ev and Stesmans, 2000)."], "quench_ps": 13.8, "partly_crystallised": false, "density_g_cm3": 5.689, "optical_permittivity_zz": 3.429, "gap_ev": {"r2scan": 3.473, "hse06": 4.634, "dielectric_dependent_pbe0": 5.807, "dielectric_dependent_pbe0_with_vibrations": 5.559}, "cations": {"Ga": {"anions_around": 4.429, "median_bond_angstrom": 1.883}, "Ta": {"anions_around": 5.833, "median_bond_angstrom": 1.988}}, "largest_force_left_ev_angstrom": 0.034, "structure_from_learned_potential": {"lattice_angstrom": [[11.532, 0.0, 0.0], [0.0, 11.532, 0.0], [0.0, 0.0, 11.532]], "sites_fractional": [["O", 0.3366, 0.1972, 0.2259], ["O", 0.068, 0.0145, 0.3239], ["O", 0.6885, 0.5143, 0.1783], ["Ga", 0.897, 0.0578, 0.3559], ["O", 0.0184, 0.0375, 0.9359], ["Ta", 0.8463, 0.5413, 0.2312], ["Ga", 0.1751, 0.9363, 0.2243], ["O", 0.5668, 0.9094, 0.4047], ["Ta", 0.3916, 0.4288, 0.6095], ["O", 0.7509, 0.0045, 0.9686], ["O", 0.2094, 0.8624, 0.0601], ["O", 0.5336, 0.3887, 0.9665], ["O", 0.2902, 0.9815, 0.4913], ["O", 0.5359, 0.1157, 0.0872], ["O", 0.8846, 0.0899, 0.784], ["Ta", 0.48, 0.4758, 0.8478], ["Ga", 0.5612, 0.6398, 0.1575], ["Ta", 0.6983, 0.0962, 0.1058], ["O", 0.4021, 0.581, 0.672], ["Ta", 0.2288, 0.2375, 0.1153], ["O", 0.9656, 0.8397, 0.0194], ["Ga", 0.1133, 0.528, 0.6448], ["Ga", 0.6517, 0.8588, 0.9987], ["Ga", 0.6766, 0.8533, 0.2945], ["O", 0.9922, 0.531, 0.5541], ["O", 0.6909, 0.2047, 0.6893], ["O", 0.5834, 0.5958, 0.8477], ["O", 0.8025, 0.9487, 0.6374], ["Ga", 0.1587, 0.994, 0.981], ["O", 0.4127, 0.7103, 0.0876], ["O", 0.1004, 0.2285, 0.7632], ["O", 0.3543, 0.121, 0.661], ["Ga", 0.9394, 0.2405, 0.1798], ["O", 0.7037, 0.2702, 0.0649], ["O", 0.6645, 0.3239, 0.477], ["O", 0.9397, 0.265, 0.9866], ["Ta", 0.9475, 0.8787, 0.6164], ["O", 0.2243, 0.4212, 0.582], ["Ga", 0.2051, 0.6176, 0.8478], ["O", 0.8776, 0.6619, 0.3571], ["O", 0.4725, 0.5098, 0.156], ["Ga", 0.6839, 0.3549, 0.6388], ["O", 0.3113, 0.7409, 0.8651], ["O", 0.6519, 0.1076, 0.2692], ["O", 0.6813, 0.6467, 0.5029], ["Ta", 0.8349, 0.586, 0.5263], ["Ga", 0.9593, 0.8008, 0.3495], ["Ga", 0.6178, 0.0608, 0.4197], ["Ga", 0.5309, 0.3645, 0.401], ["O", 0.4037, 0.7405, 0.4775], ["O", 0.3257, 0.9058, 0.2632], ["O", 0.867, 0.3857, 0.1661], ["Ta", 0.3615, 0.8244, 0.9876], ["O", 0.5427, 0.406, 0.6955], ["Ga", 0.5892, 0.3892, 0.121], ["Ga", 0.3337, 0.5518, 0.0869], ["O", 0.9602, 0.0401, 0.5222], ["O", 0.1638, 0.4522, 0.3684], ["O", 0.2656, 0.4053, 0.1263], ["O", 0.8336, 0.4627, 0.3895], ["O", 0.8729, 0.6691, 0.1239], ["O", 0.1999, 0.6173, 0.1474], ["O", 0.1883, 0.6679, 0.6813], ["O", 0.0667, 0.8026, 0.2289], ["Ga", 0.3331, 0.7178, 0.6265], ["Ga", 0.1206, 0.0165, 0.4777], ["O", 0.0127, 0.543, 0.1865], ["O", 0.9764, 0.8544, 0.778], ["O", 0.0444, 0.8387, 0.479], ["O", 0.0904, 0.2916, 0.1878], ["O", 0.7664, 0.7933, 0.89], ["Ta", 0.8211, 0.1243, 0.634], ["O", 0.1261, 0.9681, 0.647], ["Ga", 0.5393, 0.6552, 0.4436], ["O", 0.9199, 0.222, 0.3449], ["Ta", 0.2776, 0.9866, 0.7047], ["O", 0.2726, 0.9832, 0.8707], ["O", 0.8294, 0.9013, 0.3392], ["Ta", 0.8922, 0.9164, 0.9039], ["O", 0.5427, 0.3133, 0.2548], ["O", 0.2439, 0.2471, 0.955], ["O", 0.7781, 0.4794, 0.6361], ["O", 0.5027, 0.8931, 0.9524], ["Ga", 0.8222, 0.3688, 0.0052], ["O", 0.8861, 0.2651, 0.5785], ["O", 0.6478, 0.7037, 0.0459], ["Ga", 0.2044, 0.3289, 0.8211], ["O", 0.8805, 0.7316, 0.5962], ["Ga", 0.9914, 0.1811, 0.8624], ["O", 0.6711, 0.9191, 0.1496], ["O", 0.7569, 0.1005, 0.471], ["O", 0.478, 0.504, 0.462], ["O", 0.1908, 0.1808, 0.4741], ["O", 0.4706, 0.1168, 0.3996], ["Ga", 0.1697, 0.3311, 0.4551], ["Ga", 0.1474, 0.4672, 0.2163], ["Ga", 0.4888, 0.1583, 0.2349], ["Ga", 0.8245, 0.3081, 0.4361], ["O", 0.087, 0.6563, 0.9481], ["Ga", 0.3489, 0.1437, 0.5009], ["O", 0.4063, 0.3043, 0.4948], ["O", 0.1747, 0.0736, 0.1175], ["O", 0.8601, 0.1004, 0.174], ["O", 0.5894, 0.7135, 0.2954], ["O", 0.8, 0.4988, 0.9264], ["Ta", 0.043, 0.693, 0.0978], ["Ga", 0.3944, 0.889, 0.402], ["O", 0.3378, 0.5306, 0.9236], ["O", 0.3718, 0.8609, 0.6782], ["Ga", 0.7244, 0.6344, 0.9225], ["O", 0.3516, 0.3663, 0.7621], ["O", 0.1362, 0.4765, 0.7974]]}, "structure_after_r2scan": {"lattice_angstrom": [[11.304, -0.156, 0.2], [-0.156, 11.451, 0.262], [0.2, 0.262, 11.908]], "sites_fractional": [["O", 0.3305, 0.1848, 0.2126], ["O", 0.0639, 0.0209, 0.3383], ["O", 0.6943, 0.5194, 0.184], ["Ga", 0.8941, 0.0485, 0.3864], ["O", 0.0194, 0.0533, 0.9243], ["Ta", 0.8542, 0.5465, 0.234], ["Ga", 0.1699, 0.9479, 0.2373], ["O", 0.5576, 0.9143, 0.3919], ["Ta", 0.3976, 0.4359, 0.6127], ["O", 0.751, 0.0117, 0.9668], ["O", 0.2055, 0.8378, 0.0608], ["O", 0.5334, 0.3894, 0.9681], ["O", 0.2914, 0.9787, 0.4823], ["O", 0.5376, 0.1282, 0.0882], ["O", 0.882, 0.0842, 0.7789], ["Ta", 0.4827, 0.4716, 0.8487], ["Ga", 0.5678, 0.6405, 0.1619], ["Ta", 0.7028, 0.1023, 0.1001], ["O", 0.4087, 0.5878, 0.6619], ["Ta", 0.2203, 0.2312, 0.1108], ["O", 0.9856, 0.8584, 0.0104], ["Ga", 0.1097, 0.53, 0.6492], ["Ga", 0.6498, 0.8684, 0.9996], ["Ga", 0.6735, 0.8597, 0.29], ["O", 0.9967, 0.532, 0.5512], ["O", 0.6719, 0.1832, 0.6903], ["O", 0.5846, 0.5995, 0.8439], ["O", 0.7958, 0.9301, 0.6512], ["Ga", 0.1312, 0.9691, 0.9934], ["O", 0.4166, 0.7097, 0.0751], ["O", 0.1129, 0.2285, 0.7484], ["O", 0.3551, 0.1143, 0.6609], ["Ga", 0.9305, 0.2496, 0.196], ["O", 0.7081, 0.284, 0.063], ["O", 0.653, 0.3073, 0.4787], ["O", 0.9504, 0.2966, 0.9428], ["Ta", 0.9444, 0.8649, 0.6249], ["O", 0.2268, 0.433, 0.5875], ["Ga", 0.2017, 0.6154, 0.8491], ["O", 0.8784, 0.6615, 0.3615], ["O", 0.4773, 0.5094, 0.1482], ["Ga", 0.6747, 0.335, 0.6347], ["O", 0.3159, 0.7365, 0.8613], ["O", 0.6588, 0.1111, 0.2631], ["O", 0.6833, 0.6486, 0.503], ["Ta", 0.8359, 0.5807, 0.5233], ["Ga", 0.9598, 0.8033, 0.3537], ["Ga", 0.6135, 0.0657, 0.4088], ["Ga", 0.5223, 0.3548, 0.4006], ["O", 0.4019, 0.7402, 0.4774], ["O", 0.3207, 0.9078, 0.2619], ["O", 0.8776, 0.3964, 0.1573], ["Ta", 0.3593, 0.823, 0.9778], ["O", 0.5454, 0.4053, 0.697], ["Ga", 0.596, 0.3939, 0.1192], ["Ga", 0.3416, 0.5488, 0.0767], ["O", 0.9556, 0.0324, 0.5349], ["O", 0.1979, 0.4422, 0.363], ["O", 0.2657, 0.3997, 0.1184], ["O", 0.8365, 0.4578, 0.3885], ["O", 0.891, 0.6785, 0.1342], ["O", 0.2142, 0.6146, 0.1512], ["O", 0.1856, 0.6711, 0.6851], ["O", 0.0679, 0.812, 0.2343], ["Ga", 0.3328, 0.7243, 0.6256], ["Ga", 0.1224, 0.0154, 0.4852], ["O", 0.0265, 0.5481, 0.208], ["O", 0.9782, 0.8516, 0.7809], ["O", 0.0381, 0.8362, 0.4834], ["O", 0.0878, 0.2864, 0.1952], ["O", 0.7678, 0.8054, 0.8913], ["Ta", 0.8049, 0.1059, 0.6377], ["O", 0.1274, 0.9614, 0.6467], ["Ga", 0.5407, 0.6558, 0.4438], ["O", 0.8933, 0.2085, 0.3453], ["Ta", 0.2705, 0.9841, 0.7186], ["O", 0.2582, 0.9704, 0.8796], ["O", 0.8279, 0.9037, 0.339], ["Ta", 0.8956, 0.9276, 0.8965], ["O", 0.541, 0.3184, 0.2552], ["O", 0.2335, 0.2481, 0.9555], ["O", 0.7753, 0.4602, 0.6209], ["O", 0.5031, 0.9038, 0.9487], ["Ga", 0.8353, 0.3808, 0.0001], ["O", 0.8733, 0.249, 0.5758], ["O", 0.6507, 0.7103, 0.0463], ["Ga", 0.2001, 0.3309, 0.8231], ["O", 0.8779, 0.7158, 0.6104], ["Ga", 0.9897, 0.1907, 0.8435], ["O", 0.6701, 0.9234, 0.1472], ["O", 0.7455, 0.0762, 0.4826], ["O", 0.4856, 0.4997, 0.4627], ["O", 0.1896, 0.1778, 0.4829], ["O", 0.4723, 0.1373, 0.3977], ["Ga", 0.2019, 0.3335, 0.4677], ["Ga", 0.1579, 0.4593, 0.2216], ["Ga", 0.4877, 0.1647, 0.23], ["Ga", 0.8185, 0.3056, 0.4407], ["O", 0.0923, 0.6493, 0.9609], ["Ga", 0.3483, 0.1358, 0.5052], ["O", 0.3886, 0.3078, 0.4996], ["O", 0.1614, 0.0603, 0.1156], ["O", 0.8651, 0.1244, 0.136], ["O", 0.5886, 0.7139, 0.2951], ["O", 0.8037, 0.5178, 0.934], ["Ta", 0.0682, 0.6979, 0.1059], ["Ga", 0.3879, 0.885, 0.3947], ["O", 0.3373, 0.5255, 0.9203], ["O", 0.3676, 0.8661, 0.679], ["Ga", 0.72, 0.6451, 0.9206], ["O", 0.3509, 0.372, 0.7645], ["O", 0.1298, 0.4776, 0.7992]]}, "run_times": ["r²SCAN and HSE06 on the channel's crystal in our DFT code (8 atoms): 28 s on 16 vCPUs (AMD EPYC).", "melt, quench and vibrations of the glass with PET-MAD, 6 runs (112 atoms): 1,640 to 2,777 s each on 4 vCPUs (AMD EPYC).", "r²SCAN relaxation of the glass in our DFT code, 6 runs (112 atoms): 153 to 510 s each on 16 vCPUs (AMD EPYC, Intel Xeon).", "levels of the glass in our DFT code, once with HSE06 and twice with dielectric-dependent PBE0, 6 runs (112 atoms): 334 to 880 s each on 16 vCPUs (AMD EPYC, Intel Xeon).", "melt and quench of the insulator on the channel with PET-MAD, 10 runs (257 atoms): 969 to 1,777 s each on 16 vCPUs (AMD EPYC, Intel Xeon).", "r²SCAN relaxation of the stack in our DFT code, 10 runs (257 atoms): 211 to 493 s each on 16 vCPUs (AMD EPYC, Intel Xeon)."]}